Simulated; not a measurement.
{"formula": "RbIBr", "space_group": "I4/mmm", "property": "electric field gradients and quadrupole couplings", "method": {"name": "r²SCAN+rVV10", "program": "dft", "known_error": "In our tests on 74 crystals, 83 quadrupole couplings of various elements lay typically 10% from the measured ones, and within 25% four times in five, though small ones can be far off."}, "notes": ["The gradients are for atoms at rest. Vzz is the tensor's principal value of largest size. A coupling is the size of eQVzz/h, for the isotope's tabulated quadrupole moment Q (Stone, IAEA, INDC(NDS)-0833, 2021).", "Spin–orbit coupling is left out, which can move the gradients at and beside I. In our tests it moved some heavy elements' by next to nothing, and Bi's in Bi₂Se₃ by over half.", "The remaining notes are on the crystal's structure and ground state.", "The gap of a halide in r²SCAN+rVV10 is typically 25 to 35% too narrow, by our tests.", "With spin–orbit coupling a gap in r²SCAN+rVV10 is usually too narrow, so it needn't be nearer the real one than the gap without."], "caution": "The crystal's structure or ground state is in some doubt; see the notes after the results.", "structure": {"cell": {"a": 4.667, "c": 23.324}, "sites": [["Rb", "4e", 0, 0, 0.1581], ["I", "4e", 0, 0, 0.4396], ["Br", "4e", 0, 0, 0.3061]], "relaxed_in": "r²SCAN+rVV10", "starting_structure": "a calculated one, made by putting other elements into a structure from the Materials Project or the Crystallography Open Database and relaxing it with the learned potential PET-OMat"}, "values": {"sites": {"Rb": {"Vzz_1e21_V_per_m2": 1.79, "asymmetry": 0.0, "isotope": "87Rb", "quadrupole_coupling_size_MHz": 5.78, "highest_NQR_line_MHz": 2.89}, "I": {"Vzz_1e21_V_per_m2": 116, "asymmetry": 0.0, "isotope": "127I", "quadrupole_coupling_size_MHz": 1931, "highest_NQR_line_MHz": 579}, "Br": {"Vzz_1e21_V_per_m2": 16.2, "asymmetry": 0.0, "Vzz_axis": "along c (along its bonds to I and Rb)", "isotope": "79Br", "quadrupole_coupling_size_MHz": 121, "highest_NQR_line_MHz": 60.5}}}, "ground_state": {"method": "r²SCAN+rVV10", "program": "dft", "energy_above_hull_meV_per_atom": 21, "magnetic_order": "none"}, "notes_on_the_results": {"notes": ["By Löwdin's projections, Br's p orbital along the axis of Vzz holds 1.78 electrons, and the two across it 1.94 each on average. These counts move charge from anions to cations, so they compare only between sites with like neighbours, and to about 0.03 electron. In our tests an imbalance of under 0.2 electron followed the gradient poorly.", "The remaining notes are on the crystal's structure and ground state.", "Learned potentials relaxed some other structures of this formula and put them higher, and DFT didn't calculate them, so one may still be lower."]}, "run_times": {"this_property": ["r²SCAN+rVV10 single point with electric field gradients (6 atoms, 144 k-points): 18 s on 4 vCPUs (Intel Xeon).", "r²SCAN+rVV10 single point (6 atoms, 144 k-points): 36 s on 4 vCPUs (Intel Xeon).", "Together these used 3.6 vCPU-minutes."]}}